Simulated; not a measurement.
{"formula": "ZnSnSb2", "space_group": "I-42d", "property": "the electronic and static permittivities, Born charges and optical vibrations at Γ", "method": {"name": "the dielectric response, starting from the crystal as relaxed in r²SCAN0", "program": "our DFT code", "as_run": ["Our DFT code calculated the response to a field and the vibrations at Γ by perturbation theory in r²SCAN0, for the relaxed crystal. The force constants come from a coarser k-mesh than usual, and are corrected by the change that r²SCAN shows between the two."], "in_general": "Perturbation theory gives the electronic permittivity and, except in most magnets, the Born charges. Where it can't take the ground state's functional, another stands in. Harmonic vibrations give the ions' part. Against measurements, r²SCAN's electronic permittivity was typically 5% off (HSE06's 2%), at worst 31% high or 66% low, and the top frequency 3%. Across 120 crystals, r²SCAN's static permittivity was typically 4% off below 20, and 21% above. Our DFT code gives the electrons' response and force constants. A repeat uses VASP. Our own scripts take slopes where runs give only forces or Berry phases, impose symmetry and sum rules, find the modes, and apply Gonze and Lee's formulas."}, "notes": ["Our DFT code calculated the response to a field and the vibrations at Γ by perturbation theory in r²SCAN0, for the relaxed crystal. The force constants come from a coarser k-mesh than usual, and are corrected by the change that r²SCAN shows between the two."], "caution": "Some of these results are doubtful; see the notes after them.", "values": {"electronic_permittivity": null, "static_permittivity": null, "refractive_index": null, "birefringence": null, "lowest_optical_vibration_at_Γ_in_cm⁻¹": null, "highest_vibration_at_Γ_without_the_longitudinal_shift_in_cm⁻¹": null, "highest_vibration_at_Γ_with_the_longitudinal_shift_in_cm⁻¹": null}, "structure": {"cell": {"a": 6.283, "c": 12.592}, "sites": [["Zn", "4a", 0, 0, 0], ["Sn", "4b", 0, 0, 0.5], ["Sb", "8d", 0.228, 0.25, 0.125]], "relaxed_in": "r²SCAN0", "starting_structure": "a calculated one from the Materials Project"}, "notes_on_the_results": {"notes": ["This tool's values are printed only as calculated, and are too unsure to count as results. The response to a field didn't converge with the k-points of our usual mesh, nor with those of a finer one.", "Electronic permittivity ε∞, with the ions held: 12.27 in the plane of a and b and 12.26 along c, with a mean of 12.27. Well below the gap and above the vibrations, the mean gives a refractive index of 3.502, and the birefringence is 0.001, with the lower index for a field along c.", "Born charges in e, as means over directions: Zn +1.74, Sn +1.66, Sb −1.70 (principal values −2.24, −1.57 and −1.29).", "Static permittivity, with the ions free and the cell held: 13.5 in the plane of a and b and 13.5 along c, with a mean of 13.5. Of the 1.24 that the ions add to the mean, 0.72 comes from the vibration at 200 cm⁻¹ (kinetic energy 43% Sb, 35% Sn and 22% Zn) and 0.36 from that at 205 cm⁻¹ (54% Zn and 41% Sb). The polar vibrations' mean frequency, weighted by what each adds and taken over inverse squares, is 198 cm⁻¹. That leaves out those under 154 cm⁻¹, which together add only 0.04.", "Optical vibrations at Γ, without the longitudinal shift, in cm⁻¹: 54* (×2), 71*, 74, 75* (×2), 138, 139, 154, 154* (×2), 176, 189* (×2), 190* (×2), 193*, 194, 200* (×2), 205*. Those marked * are infrared-active. The lowest one's kinetic energy is 51% Sb, 27% Sn and 21% Zn, and the highest one's 54% Zn and 41% Sb. With the field that a long polar wave brings, the highest frequency in any direction is 214 cm⁻¹, and that vibration's kinetic energy is 50% Zn and 41% Sb."], "on_the_method": {"caveats": ["This tool's values are printed only as calculated, and are too unsure to count as results."]}}, "run_times": {"this_calculation": ["Our DFT code, r²SCAN0 DFPT Γ-point phonons with their ground state (8 atoms, 16 k-points): 5.1 min on 16 vCPUs (AMD EPYC).", "Our DFT code, r²SCAN DFPT Γ-point phonons with their ground state (8 atoms, 16 k-points): 85 s on 4 vCPUs (AMD EPYC).", "Our DFT code, r²SCAN DFPT Γ-point phonons with their ground state (8 atoms, 147 k-points): 2.5 min on 16 vCPUs (AMD EPYC).", "Our DFT code, r²SCAN0 single point (8 atoms, 32 k-points): 33 s on 16 vCPUs (AMD EPYC).", "Our DFT code, r²SCAN0 DFPT permittivity and Born charges with their ground state (8 atoms, 32 k-points): 12 min on 16 vCPUs (Intel Xeon).", "Our DFT code, r²SCAN0 DFPT permittivity and Born charges with their ground state (8 atoms, 147 k-points): 5.8 h on 32 vCPUs (AMD EPYC).", "Together these used 191 vCPU-hours."]}}